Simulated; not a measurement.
{"formula": "MgZnSe2", "space_group": "Pmn2_1", "property": "point defect", "of": {"defect": "interstitial H"}, "method": {"name": "HSE06 supercell at one k-point, with the atoms held where r²SCAN+rVV10 left them after a search in PBEsol, and corrected for its size", "program": "VASP 6.6.1, with our DFT code for the band gap and the permittivities, and pydefect 0.10.1 for the correction", "known_error": "Hydrogen's levels were 0.09 eV from measured ones on average in eight semiconductors, though in wide gaps it came out deep where a shallow state is also seen."}, "notes": ["Charges from +1 to −1 were calculated, in a supercell of 48 atoms whose images lie 9.8 Å apart. There, at one mean-value k-point, away from Γ, VASP relaxed twelve defect structures with PBEsol, and then, with r²SCAN+rVV10, the best at each charge that the defect held. A relaxation stops, often at its first step in the second functional, once it is predicted to gain under 4 meV more in the first or 8 meV in the second, and that gain is counted. One that runs out of steps may have up to 50 meV left. The size correction (after Kumagai and Oba) uses a static permittivity of 7.6 to 8.2 by axis.", "Only its likeliest places were calculated, so a lower one may have been missed. Only the nearest neighbours are listed, so longer bonds may be left out.", "The remaining notes are on the crystal's structure and ground state.", "The gap in r²SCAN+rVV10 is typically 20 to 30% too narrow, by our tests."], "caution": "Some of these results are doubtful; see the notes after them.", "structure": {"cell": {"a": 4.079, "b": 7.131, "c": 6.657}, "sites": [["Mg", "2a", 0, 0.0864, 0], ["Zn", "2a", 0, 0.4209, 0.499], ["Se", "2a", 0, 0.0958, 0.6168], ["Se", "2a", 0, 0.4262, 0.129]], "relaxed_in": "r²SCAN+rVV10", "starting_structure": "a calculated one from the Alexandria database"}, "values": {"host_band_gap_eV": 3.01, "stable_charges": [1, -1], "transition_levels": [{"charges": "+1/-1", "above_valence_band_eV": 1.72, "below_conduction_band_eV": 1.29}]}, "ground_state": {"method": "r²SCAN+rVV10", "program": "our DFT code", "energy_above_hull_meV_per_atom": 27, "magnetic_order": "none"}, "notes_on_the_results": {"notes": ["VASP then ran HSE06 on three of the defect's structures and on the perfect cell, with the atoms held. Those are the states that were stable in r²SCAN or might become so, and the hybrid hasn't tested any other charge. The valence-band top is the perfect cell's highest level, moved by r²SCAN's step from its k-point to the true top, and the gap of 3.0 eV is HSE06's by our DFT code.", "As the Fermi level rises through the gap, the defect's charge goes from +1 to −1. (+1/−1) lies 1.72 eV above the valence-band top and 1.29 eV below the conduction-band bottom. It takes more than one electron at once (negative U), and there the charge 0 lies 0.67 eV higher.", "Counting from the valence-band top, the study from r²SCAN+rVV10's energies, in the same gap, has (+1/−1) at 1.61 eV.", "At a charge of +1, it has 1 Se at 1.48 Å. At a charge of −1, it has 1 Zn at 1.72 Å and 2 Mg at 2.05 Å, and one Zn atom has moved 0.8 Å towards it.", "HSE06 often makes so wide a gap too narrow, by a few tenths of an eV or, in the widest, by over 2 eV, so levels may lie further from one edge or both than is given, and one just inside the true gap may be missed.", "Another form of this crystal is 3 meV per atom lower, so this one may be unstable to a distortion that this supercell can't hold."]}, "run_times": {"this_property": ["Our DFT code, r²SCAN single point, 2 runs (8 atoms): 9 s (54 k-points) and 15 s (192 k-points) on 4 vCPUs (AMD EPYC).", "Our DFT code, r²SCAN single point with band energies, 3 runs (8 atoms): from 8 s (54 k-points, bands at 4 k-points) to 15 s (108 k-points, bands at 4 k-points) on 4 vCPUs (AMD EPYC), summing to 37 s.", "Our DFT code, HSE06 single point (8 atoms, 54 k-points): 28 s on 16 vCPUs (AMD EPYC).", "Our DFT code, r²SCAN DFPT Γ-point phonons, permittivity and Born charges with their ground state (8 atoms, 90 k-points, further k-points of its own for the field's response): 63 s on 16 vCPUs (AMD EPYC).", "pydefect, finite-size charge corrections, 14 runs: 2 to 3 s each on 4 vCPUs (AMD EPYC), summing to 30 s.", "Its runs, timed or not, include those on the perfect crystal, and the semilocal search for the defect's structures."]}}